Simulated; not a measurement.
{"series": "Core levels after a step on several surfaces: Ta(NMe₂)₅ binds at X–H and loses NMe₂ as HNMe₂", "what_changes": "the surface", "about": "These values are gathered from the members' own records, and the series may have further members that aren't given here. A pair of members is compared in the methods that have both. The methods disagree on it if two put it in opposite orders, each by more than any stated margin, and it's otherwise too close to tell if one is within that margin. Signs are counted likewise. A percentage is null where the mean size is within the margin. Agreement between methods doesn't show that they're right.", "quantities": [{"quantity": "Ta 4f7/2 binding energy from the clean face's vacuum level, in eV", "methods_and_checks": ["Plane-wave PAW DFT in VASP 6.6.1, as the difference of total energies with and without a core hole, corrected on a surface for the hole's periodic images. Each functional takes the same structure, which r²SCAN+rVV10 in our DFT code relaxed, mostly from a learned potential's proposal. Each element's binding energies are tied to one measured line, so the functionals' agreement on their size shows little, and it's their changes between members that test them. The runs have a frozen core, and on our test molecules r²SCAN's 2p shifts of Al, Si, P and S were on average 6 to 7% larger than all-electron PySCF's, by up to 0.6 eV, and some metals' were off by as large a share or more. A small shift whose initial- and final-state parts nearly cancel can be off by a larger one. A member with unlike atoms of an element gives the sort that its note names. Unless the quantity names an element, that atom can be of another element from one member to the next, as the one that binds comes first. Outside metals each face has its own zero, its vacuum level, so a change of binding energy between faces includes that of their potentials, and spectra wouldn't show it as it stands. Members can differ in their site and coverage, and their own records have the known errors."], "members": [{"member": "Ge(100)-(2×1), with one H on each dimer atom", "note": "4f7/2 of Ta in C8H24N4Ta, bonded to 4 N, and to Ge of the surface; its own record has a doubt; its sort is unchecked against measurements. Its energy was slow to settle, probably as electrons drifted into a level that the hole pulls down, so every functional's value may include some or all of that transfer.", "HSE06": 29.69, "PBEsol": 29.3}, {"member": "Ge(100)-(2×1), with one OH and one H on each dimer, and every OH on the same side of the row", "note": "4f7/2 of Ta in C8H24N4Ta, bonded to 4 N, and to O of the surface; its sort is unchecked against measurements", "r²SCAN": 29.18, "HSE06": 29.15, "PBEsol": 28.67}, {"member": "amorphous HfO₂ with 6.7 OH per nm²", "note": "4f7/2 of Ta in C8H24N4Ta, bonded to 4 N, and to 2 O of the surface; its sort is unchecked against measurements", "r²SCAN": 29.81, "HSE06": 29.83, "PBEsol": 29.24}, {"member": "amorphous Ta₂O₅ with 4.7 OH per nm²", "note": "4f7/2 of Ta in C8H24N4Ta, bonded to 4 N, and to 2 O of the surface; its sort is unchecked against measurements", "r²SCAN": 29.37, "HSE06": 29.38, "PBEsol": 28.82}, {"member": "hydroxylated anatase TiO₂(001), with 4.7 terminal OH per nm²", "note": "4f7/2 of Ta in C8H24N4Ta, bonded to 4 N, and to O of the surface; its sort is unchecked against measurements", "r²SCAN": 30.45, "HSE06": 30.42, "PBEsol": 29.96}, {"member": "hydroxylated bixbyite In₂O₃(111), with 3.4 bridging OH per nm²", "note": "4f7/2 of Ta in C8H24N4Ta, bonded to 4 N, and to O of the surface; its sort is unchecked against measurements", "r²SCAN": 29.37, "HSE06": 29.33, "PBEsol": 28.87}, {"member": "hydroxylated hexagonal La₂O₃(0001), with 10.0 OH per nm²", "note": "4f7/2 of Ta in C8H24N4Ta, bonded to 4 N, and to 2 O of the surface; its own record has a doubt; its sort is unchecked against measurements. Its energy was slow to settle, as La₂O₃'s is without a hole too.", "r²SCAN": 28.38, "HSE06": 28.38, "PBEsol": 27.85}, {"member": "hydroxylated monoclinic HfO₂(-111), with 2.3 terminal OH and 2.3 bridging OH per nm²", "note": "4f7/2 of Ta in C8H24N4Ta, bonded to 4 N, and to 2 O of the surface; its sort is unchecked against measurements", "r²SCAN": 30.17, "HSE06": 30.18, "PBEsol": 29.61}, {"member": "hydroxylated monoclinic HfO₂(-111), with 2.3 terminal OH, 2.3 bridging OH and 2.3 H₂O per nm²", "note": "4f7/2 of Ta in C8H24N4Ta, bonded to 4 N, and to 2 O of the surface; its sort is unchecked against measurements", "r²SCAN": 30.2, "HSE06": 30.24, "PBEsol": 29.65}, {"member": "hydroxylated monoclinic HfO₂(001), with 7.6 bridging OH per nm²", "note": "4f7/2 of Ta in C8H24N4Ta, bonded to 4 N, and to 3 O of the surface; its sort is unchecked against measurements", "r²SCAN": 30.44, "HSE06": 30.48, "PBEsol": 29.89}, {"member": "hydroxylated monoclinic ZrO₂(001), with 7.5 bridging OH per nm²", "note": "4f7/2 of Ta in C8H24N4Ta, bonded to 4 N, and to 2 O of the surface; its sort is unchecked against measurements", "r²SCAN": 30.1, "HSE06": 30.13, "PBEsol": 29.58}, {"member": "hydroxylated wurtzite ZnO(0001), with 5.6 bridging OH per nm²", "note": "4f7/2 of Ta in C8H24N4Ta, bonded to 4 N, and to 2 O of the surface; its own record has a doubt; its sort is unchecked against measurements", "r²SCAN": 27.54, "HSE06": 27.48, "PBEsol": 27.13}, {"member": "hydroxylated wurtzite ZnO(10-10), with 3.0 terminal OH, 3.0 bridging OH and 3.0 H₂O per nm²", "note": "4f7/2 of Ta in C8H24N4Ta, bonded to 4 N, and to O of the surface; its sort is unchecked against measurements", "r²SCAN": 29.01, "HSE06": 29.04, "PBEsol": 28.48}, {"member": "hydroxylated α-Al₂O₃(0001), with 15.3 bridging OH per nm²", "note": "4f7/2 of Ta in C8H24N4Ta, bonded to 4 N, and to O of the surface; its own record has a doubt; its sort is unchecked against measurements", "r²SCAN": 28.93, "HSE06": 28.91, "PBEsol": 28.45}, {"member": "hydroxylated β-Ga₂O₃(010), with 5.8 terminal OH and 5.8 bridging OH per nm²", "note": "4f7/2 of Ta in C8H24N4Ta, bonded to 4 N, and to O of the surface; its own record has a doubt; its sort is unchecked against measurements", "r²SCAN": 29.21, "HSE06": 29.2, "PBEsol": 28.67}, {"member": "α-cristobalite SiO₂(101) with 4.9 single silanols per nm²", "note": "4f7/2 of Ta in C8H24N4Ta, bonded to 4 N, and to O of the surface; its sort is unchecked against measurements", "r²SCAN": 30.29, "HSE06": 30.26, "PBEsol": 29.77}, {"member": "β-Si₃N₄(0001) with 6.0 NH₂ and 6.0 NH per nm²", "note": "4f7/2 of Ta in C8H24N4Ta, bonded to 4 N, and to N of the surface; its sort is unchecked against measurements", "r²SCAN": 28.56, "HSE06": 28.53, "PBEsol": 28.06}]}, {"quantity": "N 1s binding energy from the clean face's vacuum level, in eV", "methods_and_checks": ["Plane-wave PAW DFT in VASP 6.6.1, as the difference of total energies with and without a core hole, corrected on a surface for the hole's periodic images. Each functional takes the same structure, which r²SCAN+rVV10 in our DFT code relaxed, mostly from a learned potential's proposal. Each element's binding energies are tied to one measured line, so the functionals' agreement on their size shows little, and it's their changes between members that test them. The runs have a frozen core, and on our test molecules r²SCAN's 2p shifts of Al, Si, P and S were on average 6 to 7% larger than all-electron PySCF's, by up to 0.6 eV, and some metals' were off by as large a share or more. A small shift whose initial- and final-state parts nearly cancel can be off by a larger one. A member with unlike atoms of an element gives the sort that its note names. Unless the quantity names an element, that atom can be of another element from one member to the next, as the one that binds comes first. Outside metals each face has its own zero, its vacuum level, so a change of binding energy between faces includes that of their potentials, and spectra wouldn't show it as it stands. Members can differ in their site and coverage, and their own records have the known errors."], "members": [{"member": "Ge(100)-(2×1), with one H on each dimer atom", "note": "1s of N in C8H24N4Ta, bonded to 2 C and Ta; the mean of 3 at 403.31 and 1 at 403.63 in r²SCAN; its own record has a doubt; its sort is unchecked against measurements. At least one line's energy was slow to settle, probably as electrons drifted into a level that the hole pulls down, so every functional's value may include some or all of that transfer.", "HSE06": 403.4, "PBEsol": 403.51}, {"member": "Ge(100)-(2×1), with one OH and one H on each dimer, and every OH on the same side of the row", "note": "1s of N in C8H24N4Ta, bonded to 2 C and Ta; its sort is unchecked against measurements", "r²SCAN": 402.5, "HSE06": 402.56, "PBEsol": 402.63}, {"member": "amorphous HfO₂ with 6.7 OH per nm²", "note": "1s of N in C8H24N4Ta, bonded to 2 C and Ta, and to Hf of the surface; its sort is unchecked against measurements", "r²SCAN": 402.85, "HSE06": 402.98, "PBEsol": 402.98}, {"member": "amorphous Ta₂O₅ with 4.7 OH per nm²", "note": "1s of N in C8H24N4Ta, bonded to 2 C and Ta; its sort is unchecked against measurements", "r²SCAN": 402.28, "HSE06": 402.35, "PBEsol": 402.44}, {"member": "hydroxylated anatase TiO₂(001), with 4.7 terminal OH per nm²", "note": "1s of N in C8H24N4Ta, bonded to 2 C and Ta; its sort is unchecked against measurements", "r²SCAN": 403.66, "HSE06": 403.71, "PBEsol": 403.82}, {"member": "hydroxylated bixbyite In₂O₃(111), with 3.4 bridging OH per nm²", "note": "1s of N in C8H24N4Ta, bonded to 2 C and Ta, and to In of the surface; its sort is unchecked against measurements", "r²SCAN": 402.27, "HSE06": 402.35, "PBEsol": 402.41}, {"member": "hydroxylated hexagonal La₂O₃(0001), with 10.0 OH per nm²", "note": "1s of N in C8H24N4Ta, bonded to 2 C and Ta; its own record has a doubt; its sort is unchecked against measurements. Its energy was slow to settle, as La₂O₃'s is without a hole too.", "r²SCAN": 401.25, "HSE06": 401.3, "PBEsol": 401.39}, {"member": "hydroxylated monoclinic HfO₂(-111), with 2.3 terminal OH and 2.3 bridging OH per nm²", "note": "1s of N in C8H24N4Ta, bonded to 2 C and Ta, and to Hf of the surface; its sort is unchecked against measurements", "r²SCAN": 402.8, "HSE06": 402.9, "PBEsol": 402.93}, {"member": "hydroxylated monoclinic HfO₂(-111), with 2.3 terminal OH, 2.3 bridging OH and 2.3 H₂O per nm²", "note": "1s of N in C8H24N4Ta, bonded to 2 C and Ta, and to Hf of the surface; its sort is unchecked against measurements", "r²SCAN": 402.42, "HSE06": 402.52, "PBEsol": 402.57}, {"member": "hydroxylated monoclinic HfO₂(001), with 7.6 bridging OH per nm²", "note": "1s of N in C8H24N4Ta, bonded to 2 C and Ta, and to Hf of the surface; its sort is unchecked against measurements", "r²SCAN": 402.82, "HSE06": 402.9, "PBEsol": 402.99}, {"member": "hydroxylated monoclinic ZrO₂(001), with 7.5 bridging OH per nm²", "note": "1s of N in C8H24N4Ta, bonded to 2 C and Ta, and to Zr of the surface; its sort is unchecked against measurements", "r²SCAN": 402.63, "HSE06": 402.72, "PBEsol": 402.78}, {"member": "hydroxylated wurtzite ZnO(0001), with 5.6 bridging OH per nm²", "note": "1s of N in C8H24N4Ta, bonded to 2 C and Ta, and to Zn of the surface; its own record has a doubt; its sort is unchecked against measurements", "r²SCAN": 400.92, "HSE06": 400.92, "PBEsol": 401.17}, {"member": "hydroxylated wurtzite ZnO(10-10), with 3.0 terminal OH, 3.0 bridging OH and 3.0 H₂O per nm²", "note": "1s of N in C8H24N4Ta, bonded to 2 C and Ta; its sort is unchecked against measurements", "r²SCAN": 402.2, "HSE06": 402.31, "PBEsol": 402.32}, {"member": "hydroxylated α-Al₂O₃(0001), with 15.3 bridging OH per nm²", "note": "1s of N in C8H24N4Ta, bonded to 2 C and Ta; its own record has a doubt; its sort is unchecked against measurements", "r²SCAN": 401.75, "HSE06": 401.79, "PBEsol": 401.94}, {"member": "hydroxylated β-Ga₂O₃(010), with 5.8 terminal OH and 5.8 bridging OH per nm²", "note": "1s of N in C8H24N4Ta, bonded to 2 C and Ta; its own record has a doubt; its sort is unchecked against measurements", "r²SCAN": 402.2, "HSE06": 402.25, "PBEsol": 402.33}, {"member": "α-cristobalite SiO₂(101) with 4.9 single silanols per nm²", "note": "1s of N in C8H24N4Ta, bonded to 2 C and Ta; its sort is unchecked against measurements", "r²SCAN": 403.55, "HSE06": 403.6, "PBEsol": 403.7}, {"member": "β-Si₃N₄(0001) with 6.0 NH₂ and 6.0 NH per nm²", "note": "1s of N in C8H24N4Ta, bonded to 2 C and Ta; its sort is unchecked against measurements", "r²SCAN": 401.63, "HSE06": 401.68, "PBEsol": 401.8}]}, {"quantity": "C 1s binding energy from the clean face's vacuum level, in eV", "methods_and_checks": ["Plane-wave PAW DFT in VASP 6.6.1, as the difference of total energies with and without a core hole, corrected on a surface for the hole's periodic images. Each functional takes the same structure, which r²SCAN+rVV10 in our DFT code relaxed, mostly from a learned potential's proposal. Each element's binding energies are tied to one measured line, so the functionals' agreement on their size shows little, and it's their changes between members that test them. The runs have a frozen core, and on our test molecules r²SCAN's 2p shifts of Al, Si, P and S were on average 6 to 7% larger than all-electron PySCF's, by up to 0.6 eV, and some metals' were off by as large a share or more. A small shift whose initial- and final-state parts nearly cancel can be off by a larger one. A member with unlike atoms of an element gives the sort that its note names. Unless the quantity names an element, that atom can be of another element from one member to the next, as the one that binds comes first. Outside metals each face has its own zero, its vacuum level, so a change of binding energy between faces includes that of their potentials, and spectra wouldn't show it as it stands. Members can differ in their site and coverage, and their own records have the known errors."], "members": [{"member": "Ge(100)-(2×1), with one H on each dimer atom", "note": "1s of C in C8H24N4Ta, bonded to 3 H and N; its sort is unchecked against measurements", "r²SCAN": 290.91, "HSE06": 290.91, "PBEsol": 290.83}, {"member": "Ge(100)-(2×1), with one OH and one H on each dimer, and every OH on the same side of the row", "note": "1s of C in C8H24N4Ta, bonded to 3 H and N; its sort is unchecked against measurements", "r²SCAN": 290.21, "HSE06": 290.23, "PBEsol": 290.15}, {"member": "amorphous HfO₂ with 6.7 OH per nm²", "note": "1s of C in C8H24N4Ta, bonded to 3 H and N; its sort is unchecked against measurements", "r²SCAN": 290.41, "HSE06": 290.48, "PBEsol": 290.35}, {"member": "amorphous Ta₂O₅ with 4.7 OH per nm²", "note": "1s of C in C8H24N4Ta, bonded to 3 H and N; its sort is unchecked against measurements", "r²SCAN": 289.73, "HSE06": 289.77, "PBEsol": 289.67}, {"member": "hydroxylated anatase TiO₂(001), with 4.7 terminal OH per nm²", "note": "1s of C in C8H24N4Ta, bonded to 3 H and N; its sort is unchecked against measurements", "r²SCAN": 291.26, "HSE06": 291.28, "PBEsol": 291.23}, {"member": "hydroxylated bixbyite In₂O₃(111), with 3.4 bridging OH per nm²", "note": "1s of C in C8H24N4Ta, bonded to 3 H and N; its sort is unchecked against measurements", "r²SCAN": 290.18, "HSE06": 290.18, "PBEsol": 290.14}, {"member": "hydroxylated hexagonal La₂O₃(0001), with 10.0 OH per nm²", "note": "1s of C in C8H24N4Ta, bonded to 3 H and N; its own record has a doubt; its sort is unchecked against measurements. Its energy was slow to settle, as La₂O₃'s is without a hole too.", "r²SCAN": 289.34, "HSE06": 289.36, "PBEsol": 289.29}, {"member": "hydroxylated monoclinic HfO₂(-111), with 2.3 terminal OH and 2.3 bridging OH per nm²", "note": "1s of C in C8H24N4Ta, bonded to 3 H and N; its sort is unchecked against measurements", "r²SCAN": 290.72, "HSE06": 290.75, "PBEsol": 290.67}, {"member": "hydroxylated monoclinic HfO₂(-111), with 2.3 terminal OH, 2.3 bridging OH and 2.3 H₂O per nm²", "note": "1s of C in C8H24N4Ta, bonded to 3 H and N; its sort is unchecked against measurements", "r²SCAN": 290.03, "HSE06": 290.06, "PBEsol": 289.97}, {"member": "hydroxylated monoclinic HfO₂(001), with 7.6 bridging OH per nm²", "note": "1s of C in C8H24N4Ta, bonded to 3 H and N; its sort is unchecked against measurements", "r²SCAN": 290.48, "HSE06": 290.52, "PBEsol": 290.45}, {"member": "hydroxylated monoclinic ZrO₂(001), with 7.5 bridging OH per nm²", "note": "1s of C in C8H24N4Ta, bonded to 3 H and N; its sort is unchecked against measurements", "r²SCAN": 290.3, "HSE06": 290.35, "PBEsol": 290.25}, {"member": "hydroxylated wurtzite ZnO(0001), with 5.6 bridging OH per nm²", "note": "1s of C in C8H24N4Ta, bonded to 3 H and N; its own record has a doubt; its sort is unchecked against measurements", "r²SCAN": 288.29, "HSE06": 288.27, "PBEsol": 288.32}, {"member": "hydroxylated wurtzite ZnO(10-10), with 3.0 terminal OH, 3.0 bridging OH and 3.0 H₂O per nm²", "note": "1s of C in C8H24N4Ta, bonded to 3 H and N; its sort is unchecked against measurements", "r²SCAN": 289.81, "HSE06": 289.91, "PBEsol": 289.72}, {"member": "hydroxylated α-Al₂O₃(0001), with 15.3 bridging OH per nm²", "note": "1s of C in C8H24N4Ta, bonded to 3 H and N; its own record has a doubt; its sort is unchecked against measurements", "r²SCAN": 289.44, "HSE06": 289.46, "PBEsol": 289.41}, {"member": "hydroxylated β-Ga₂O₃(010), with 5.8 terminal OH and 5.8 bridging OH per nm²", "note": "1s of C in C8H24N4Ta, bonded to 3 H and N; its own record has a doubt; its sort is unchecked against measurements", "r²SCAN": 290.19, "HSE06": 290.23, "PBEsol": 290.13}, {"member": "α-cristobalite SiO₂(101) with 4.9 single silanols per nm²", "note": "1s of C in C8H24N4Ta, bonded to 3 H and N; its sort is unchecked against measurements", "r²SCAN": 291.1, "HSE06": 291.13, "PBEsol": 291.05}, {"member": "β-Si₃N₄(0001) with 6.0 NH₂ and 6.0 NH per nm²", "note": "1s of C in C8H24N4Ta, bonded to 3 H and N; its sort is unchecked against measurements", "r²SCAN": 289.41, "HSE06": 289.44, "PBEsol": 289.4}], "agreement": {"margin": 0.1, "all methods": {"on_each_member's_sign": {"agree": 17, "disagree": 0}, "on_each_pair's_order": {"agree": 126, "disagree": 0, "too_close_to_tell": 10}}, "HSE06 against r²SCAN": {"on_each_member's_sign": {"agree": 17, "disagree": 0}, "on_each_pair's_order": {"agree": 127, "disagree": 0, "too_close_to_tell": 9}, "mean_difference": 0.0306, "mean_absolute_difference_as_percent_of_the_mean_size": 0.0, "mean_absolute_difference_in_changes_between_members_as_percent_of_their_mean_size": 3.5}, "PBEsol against r²SCAN": {"on_each_member's_sign": {"agree": 17, "disagree": 0}, "on_each_pair's_order": {"agree": 126, "disagree": 0, "too_close_to_tell": 10}, "mean_difference": -0.0459, "mean_absolute_difference_as_percent_of_the_mean_size": 0.0, "mean_absolute_difference_in_changes_between_members_as_percent_of_their_mean_size": 3.5}}}, {"quantity": "shift from the substrate's own line, of a surface atom that the species has changed, in eV", "methods_and_checks": ["Plane-wave PAW DFT in VASP 6.6.1, as the difference of total energies with and without a core hole, corrected on a surface for the hole's periodic images. Each functional takes the same structure, which r²SCAN+rVV10 in our DFT code relaxed, mostly from a learned potential's proposal. Each element's binding energies are tied to one measured line, so the functionals' agreement on their size shows little, and it's their changes between members that test them. The runs have a frozen core, and on our test molecules r²SCAN's 2p shifts of Al, Si, P and S were on average 6 to 7% larger than all-electron PySCF's, by up to 0.6 eV, and some metals' were off by as large a share or more. A small shift whose initial- and final-state parts nearly cancel can be off by a larger one. A member with unlike atoms of an element gives the sort that its note names. Unless the quantity names an element, that atom can be of another element from one member to the next, as the one that binds comes first. Outside metals each face has its own zero, its vacuum level, so a change of binding energy between faces includes that of their potentials, and spectra wouldn't show it as it stands. Members can differ in their site and coverage, and their own records have the known errors."], "members": [{"member": "Ge(100)-(2×1), with one H on each dimer atom", "note": "3d5/2 of surface Ge bonded to 3 Ge, and to Ta of the species; its sort is unchecked against measurements", "r²SCAN": -0.42, "HSE06": -0.38, "PBEsol": -0.39}, {"member": "TiN(111), with a full layer of NH in the places of the next N", "note": "1s of surface N bonded to 3 Ti, and to Ta of the species; its sort is unchecked against measurements", "r²SCAN": -0.76, "RPBE": -0.79, "PBEsol": -0.79}, {"member": "amorphous HfO₂ with 6.7 OH per nm²", "note": "1s of surface O bonded to 2 Hf, and to Ta of the species; its sort is unchecked against measurements", "r²SCAN": 0.34, "HSE06": 0.37, "PBEsol": 0.27}, {"member": "amorphous Ta₂O₅ with 4.7 OH per nm²", "note": "1s of surface O bonded to 2 Ta, and to Ta of the species; its sort is unchecked against measurements", "r²SCAN": 0.0, "HSE06": 0.0, "PBEsol": -0.04}, {"member": "hydroxylated anatase TiO₂(001), with 4.7 terminal OH per nm²", "note": "1s of surface O bonded to Ti, and to Ta of the species; its sort is unchecked against measurements", "r²SCAN": -0.16, "HSE06": -0.25, "PBEsol": -0.11}, {"member": "hydroxylated bixbyite In₂O₃(111), with 3.4 bridging OH per nm²", "note": "3d5/2 of surface In bonded to 5 O, and to N of the species; its sort is unchecked against measurements", "r²SCAN": 0.14, "HSE06": 0.15, "PBEsol": 0.08}, {"member": "hydroxylated hexagonal La₂O₃(0001), with 10.0 OH per nm²", "note": "1s of surface O bonded to 2 La, and to Ta of the species; its own record has a doubt; its sort is unchecked against measurements. Its energy was slow to settle, as La₂O₃'s is without a hole too.", "r²SCAN": 0.76, "HSE06": 0.8, "PBEsol": 0.65}, {"member": "hydroxylated monoclinic HfO₂(-111), with 2.3 terminal OH and 2.3 bridging OH per nm²", "note": "1s of surface O bonded to 2 Hf, and to Ta of the species; its sort is unchecked against measurements", "r²SCAN": -0.12, "HSE06": -0.11, "PBEsol": -0.14}, {"member": "hydroxylated monoclinic HfO₂(-111), with 2.3 terminal OH, 2.3 bridging OH and 2.3 H₂O per nm²", "note": "4f7/2 of surface Hf bonded to 6 O, and to N of the species; its sort is unchecked against measurements", "r²SCAN": 0.17, "HSE06": 0.21, "PBEsol": 0.15}, {"member": "hydroxylated monoclinic HfO₂(001), with 7.6 bridging OH per nm²", "note": "1s of surface O bonded to 2 Hf, and to Ta of the species; the mean of 1 at -0.54 and 1 at -0.26 in r²SCAN; its sort is unchecked against measurements", "r²SCAN": -0.4, "HSE06": -0.38, "PBEsol": -0.38}, {"member": "hydroxylated monoclinic ZrO₂(001), with 7.5 bridging OH per nm²", "note": "3d5/2 of surface Zr bonded to 6 O, and to N of the species; its sort is unchecked against measurements", "r²SCAN": 0.01, "HSE06": 0.06, "PBEsol": -0.02}, {"member": "hydroxylated wurtzite ZnO(0001), with 5.6 bridging OH per nm²", "note": "1s of surface O bonded to Zn, and to Ta of the species; its own record has a doubt; its sort is unchecked against measurements. Its polar slab has a field that, by a PBEsol test of one ending, lowers the top's lines against the substrate's own by roughly 0.2 eV, which can be most of a shift.", "r²SCAN": -1.01, "HSE06": -0.98, "PBEsol": -0.98}, {"member": "hydroxylated wurtzite ZnO(10-10), with 3.0 terminal OH, 3.0 bridging OH and 3.0 H₂O per nm²", "note": "1s of surface O bonded to Zn, and to Ta of the species; its sort is unchecked against measurements", "r²SCAN": -0.13, "HSE06": -0.12, "PBEsol": -0.16}, {"member": "hydroxylated α-Al₂O₃(0001), with 15.3 bridging OH per nm²", "note": "1s of surface O bonded to Al, and to Ta of the species; its own record has a doubt; its sort is unchecked against measurements", "r²SCAN": -0.01, "HSE06": 0.02, "PBEsol": -0.01}, {"member": "hydroxylated β-Ga₂O₃(010), with 5.8 terminal OH and 5.8 bridging OH per nm²", "note": "1s of surface O bonded to Ga, and to Ta of the species; its own record has a doubt; its sort is unchecked against measurements", "r²SCAN": -1.01, "HSE06": -1.04, "PBEsol": -0.96}, {"member": "α-cristobalite SiO₂(101) with 4.9 single silanols per nm²", "note": "1s of surface O bonded to Si, and to Ta of the species; its sort is unchecked against measurements", "r²SCAN": -1.96, "HSE06": -1.95, "PBEsol": -1.88}, {"member": "β-Si₃N₄(0001) with 6.0 NH₂ and 6.0 NH per nm²", "note": "1s of surface N bonded to H and Si, and to Ta of the species; its sort is unchecked against measurements", "r²SCAN": 0.64, "HSE06": 0.67, "PBEsol": 0.58}], "agreement": {"margin": 0.1, "all methods": {"on_each_member's_sign": {"agree": 13, "disagree": 0, "too_close_to_tell": 4}, "on_each_pair's_order": {"agree": 120, "disagree": 0, "too_close_to_tell": 16}}, "PBEsol against r²SCAN": {"on_each_member's_sign": {"agree": 13, "disagree": 0, "too_close_to_tell": 4}, "on_each_pair's_order": {"agree": 120, "disagree": 0, "too_close_to_tell": 16}, "mean_difference": -0.0124, "mean_absolute_difference_as_percent_of_the_mean_size": 9.1, "mean_absolute_difference_in_changes_between_members_as_percent_of_their_mean_size": 7.9}, "HSE06 against r²SCAN": {"on_each_member's_sign": {"agree": 13, "disagree": 0, "too_close_to_tell": 3}, "on_each_pair's_order": {"agree": 110, "disagree": 0, "too_close_to_tell": 10}, "mean_difference": 0.0144, "mean_absolute_difference_as_percent_of_the_mean_size": 6.5, "mean_absolute_difference_in_changes_between_members_as_percent_of_their_mean_size": 4.6}}}]}